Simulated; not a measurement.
{"formula": "ScAlSe3", "space_group": "Pnma", "property": "electric field gradients and quadrupole couplings", "method": {"name": "r²SCAN+rVV10", "program": "dft", "known_error": "In our tests on 74 crystals, 83 quadrupole couplings of various elements lay typically 10% from the measured ones, and within 25% four times in five, though small ones can be far off."}, "notes": ["The gradients are for atoms at rest. Vzz is the tensor's principal value of largest size. A coupling is the size of eQVzz/h, for the isotope's tabulated quadrupole moment Q (Stone, IAEA, INDC(NDS)-0833, 2021). A site's number counts its element's sites in the structure's order.", "The remaining notes are on the crystal's structure and ground state.", "The gap in r²SCAN+rVV10 is typically 20 to 30% too narrow, by our tests."], "caution": "Some of these results are doubtful; see the notes after them.", "values": {"sites": {"Sc": {"Vzz_1e21_V_per_m2": 1.07, "asymmetry": 0.15, "isotope": "45Sc", "quadrupole_coupling_size_MHz": 5.7, "highest_NQR_line_MHz": 1.22}, "Al": {"Vzz_1e21_V_per_m2": -0.47, "asymmetry": 0.76, "Vzz_axis": "towards a neighbouring Se", "isotope": "27Al", "quadrupole_coupling_size_MHz": 1.67, "highest_NQR_line_MHz": 0.459}, "Se1": {"Vzz_1e21_V_per_m2": 12.0, "asymmetry": 0.09}, "Se2": {"Vzz_1e21_V_per_m2": 11.7, "asymmetry": 0.88}, "Se3": {"Vzz_1e21_V_per_m2": 11.0, "asymmetry": 0.24}}}, "structure": {"cell": {"a": 10.479, "b": 3.844, "c": 12.777}, "sites": [["Sc", "4c", 0.1006, 0.25, 0.1159], ["Al", "4c", 0.2741, 0.25, 0.7989], ["Se", "4c", 0.0847, 0.25, 0.9016], ["Se", "4c", 0.0922, 0.25, 0.3306], ["Se", "4c", 0.2252, 0.25, 0.6172]], "relaxed_in": "r²SCAN+rVV10", "starting_structure": "a guess, made by putting other elements into another crystal's structure, and relaxing or resizing it with learned potentials"}, "ground_state": {"method": "r²SCAN+rVV10", "program": "dft", "energy_above_hull_meV_per_atom": 0, "magnetic_order": "none"}, "notes_on_the_results": {"notes": ["By Löwdin's projections, Al's p orbital along the axis of Vzz holds 0.57 electrons, and the two across it 0.57 each on average. These counts move charge from anions to cations, so they compare only between sites with like neighbours, and to about 0.03 electron. In our tests an imbalance of under 0.2 electron followed the gradient poorly.", "Where the asymmetry is near 1, Vzz's sign and axis say little.", "The remaining notes are on the crystal's structure and ground state.", "An estimate puts this formula's other structure higher. It rests on a stored DFT result in the DFT code's r²SCAN, shifted by a fit to the scale of the DFT code's r²SCAN+rVV10. Only the shift depends on a structure that a learned potential relaxed."]}, "run_times": {"this_property": ["r²SCAN+rVV10 single point with electric field gradients (20 atoms, 84 k-points): 16 s on 16 vCPUs (AMD EPYC).", "r²SCAN+rVV10 single point (20 atoms, 84 k-points): 18 s on 16 vCPUs (AMD EPYC).", "Together these used 9.1 vCPU-minutes."]}}